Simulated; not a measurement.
{"formula": "GaCrAsO6", "space_group": "P4_2nm", "property": "magnetocrystalline anisotropy and orbital moments", "method": {"name": "r²SCAN with spin–orbit coupling, in the projected form, by second variation, without the spins' canting", "program": "dft", "known_error": "Our tests hardly cover such a crystal, and so don't give its error. r²SCAN has no unique form for spins that can tilt. On 60 random magnets with small cells, in the DFT code but with older PAW data and coarser k-meshes, the spin–orbit part in its multicollinear form, which we trust less, differed from the projected form's by a median of 21%, and had the other sign for 6."}, "notes": ["The anisotropy is for 0 K, and includes the dipolar energy. We haven't tested the orbital moments against measurements.", "An element's sites are numbered as they come in the structure.", "The remaining notes are on the crystal's structure and ground state.", "r²SCAN+U can choose the wrong magnetic order, or give one to a crystal that really has none."], "caution": "Some of these results are doubtful; see the notes after them.", "values": {"anisotropy_constant_MJ_per_m3": 0.035, "anisotropy_energy_meV_per_magnetic_atom": 0.019, "easy_axis": "c", "direction_is_clear_of_the_known_error": false, "spin_magnetisation_T": 0.27, "orbital_moments_μB": {"spins along c": {"Cr": -0.025}, "spins along a": {"Cr": -0.029}}}, "structure": {"cell": {"a": 4.417, "c": 8.721}, "sites": [["Ga", "2a", 0, 0, 0], ["Cr", "2a", 0, 0, 0.3307], ["As", "2a", 0, 0, 0.6647], ["O", "4c", 0.1882, 0.1882, 0.5043], ["O", "4c", 0.1957, 0.1957, 0.8239], ["O", "4c", 0.206, 0.206, 0.1684]], "relaxed_in": "r²SCAN+U (U = 1 eV on Cr)", "starting_structure": "a calculated one from the Alexandria database"}, "ground_state": {"method": "r²SCAN+U", "program": "dft", "energy_above_hull_meV_per_atom": 36, "magnetic_order": "ferromagnetic"}, "notes_on_the_results": {"notes": ["These values may be far off, even in sign, since it is an insulator whose Cr has 2 of one spin's d orbitals, and none of the other's, over 80% full.", "Spin–orbit coupling is added to the collinear state by second variation. In r²SCAN the spin moments within atomic spheres are Cr 1.71, O2 −0.04 μB. This calculation leaves out the U, so its moments and gap differ from the ground state's. Without spin–orbit coupling, and on a rough k-mesh, the gap is about 0.3 eV.", "The easy axis comes out as c. Spins at right angles to it, along a, cost 0.0186 meV per magnetic atom more, so K = 0.0351 MJ/m³, to within about 0.0046 from the k-points and their smearing. K is less than semilocal functionals usually miss by in an insulator, so which direction is easier isn't settled.", "In meV per magnetic atom, the energy along a less that along c is made of +0.0165 from spin–orbit coupling in second variation and +0.0022 from the dipolar fields between the atoms (without a sample's shape). Half the change in each element's spin–orbit energy is Ga −0.0001, Cr +0.0188, As −0.0019, O −0.0008. That splits what two elements cause together equally between them, and would add up to the first part if second order were exact.", "Orbital moments are means over a site's atoms, projected on orthogonalised (Löwdin) atomic orbitals, in second variation, and positive where parallel to the atom's spin.", "The anisotropy field 2|K|/M would be 0.322 T and the hardness 0.77, but no field, magnetic hardness or energy product is given as a value, since K's sign isn't settled.", "The dipolar part is summed over the spin density of the run without spin–orbit coupling. It leaves out each atom's field on itself, taking an atom to be all the points that lie nearest to it. With touching spheres as the atoms, it would be +0.0015 meV per magnetic atom, in place of +0.0022.", "In its projected form, r²SCAN sees the spin density only along the direction that is being tested, so a tilt of the spins away from that direction has no exchange field. Symmetry lets the spins cant when they lie along some of these directions. The projected form leaves out the energy of that canting, which can exceed the whole anisotropy, and reverse its sign. Second variation in the multicollinear form, which includes canting but can also give an ion a false anisotropy, above all one of spin ½, would make the whole energy along a less that along c +0.0333 meV per magnetic atom, in place of +0.0186.", "The finest k-mesh has 864 points, with a smearing of 0.05 eV. The directions are compared by their free energies at that smearing. The PAW data and the cutoff, of 594 eV, are the defaults of the DFT code.", "The remaining notes are on the crystal's structure and ground state.", "In our tests on oxides of tetravalent or pentavalent Cr, so narrow a gap in r²SCAN with a U was typically a quarter of HSE06's. So it may be several times too narrow, though the only one that we could set against measurement was too wide."]}, "run_times": {"this_property": ["r²SCAN single point (18 atoms, 108 k-points, spin-polarised): 21 s on 4 vCPUs (Intel Xeon).", "NumPy and SciPy, dipolar sum over the spin density: 8 s on 4 vCPUs (Intel Xeon).", "r²SCAN single point with force-theorem magnetic anisotropy, continued from the converged state, 2 runs (18 atoms, 108 k-points, 864-point k-mesh for the non-self-consistent bands, spin-polarised): 3.3 to 3.9 min each on 4 vCPUs (Intel Xeon).", "Together these used 31 vCPU-minutes."]}}